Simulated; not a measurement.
{"material": "Ni(001) on LaAlO₃(11−20) (rhombohedral perovskite structure)", "family": "metal films on oxides and halides", "design": {"metal": "Ni(001)", "substrate": "LaAlO3(11-20)"}, "interface": "Ni(001) on LaAlO₃(11−20) (rhombohedral perovskite structure)", "metal_structure": "fcc", "model": "A clean film on a clean face, at 0 K. It is strained to a common cell with at least six of its atoms to a layer, and never to a smaller one or a multiple of that, even where the two lattices match, so it usually meets the face at many different sites. The work of adhesion is the work to part them, or twice the metal's surface energy if that is less. The contact angle follows from it by the Young–Dupré equation.", "method": "r²SCAN+rVV10 with PAW at 450 eV, in the DFT code. The learned potential PET-MAD searched for the face's reconstruction and the film's placing, and DFT relaxed the lowest that it found, with the ceramic's lower half held and the film's outer layers rigid. There is no dipole correction. Each material's crystal and surface energy, and an insulator's band edges, were calculated once beforehand, and aren't among this design's timed runs.", "check_against_measurements": {"summary": "The work of adhesion was compared with published wetting, mostly read at second hand (Harding 1970, Ogino 1973, Li 1992, Gladkikh 2015, and others). Nearly all is of liquid drops, whose works were divided by 0.78, the median ratio of the liquids' measured tensions to the calculated surface energies. On 46 pairs, changes were 0.73 J/m² off, against 0.84 for predicting none, but changes of substrate alone were no better than predicting none, and Fe, Co and Ni on silica came out about 1 J/m² too low. So the least change is supported only for a change of metal. A single contact angle, fitted to all pairs, does better, at 0.60. Pairs that reacted in the laboratory were left out, though some are allowed here, such as Ti on MgO. The angle was not scored, and the height and the barrier are unchecked. Three pairs that were found later, on Y₂O₃ and BaTiO₃, were missed by 0.4 to 0.6 J/m², and leave those figures nearly as they are. Only 16 of the listed crystals were compared, so the rest are unchecked, as are films of Sb, Bi and compounds.", "properties": {"work of adhesion": {"bar": "missed, with an error in a change of 0.73 J/m² where at most 0.45 was allowed, and 73% of signs right where 80% were needed", "least_change_taken_as_resolved": "0.8 J/m²"}}, "failed": {"a work of adhesion's change between two substrates": "an error in a change of 0.68 J/m², against a bar of 0.45 and 0.60 for predicting no change"}}, "warnings": ["The pair was screened for reactions by a potential with no spin, which can miss this metal's."], "work_of_adhesion_J_per_m2": 1.61, "work_to_part_J_per_m2": 1.61, "work_to_part_before_sides_relax_J_per_m2": 1.93, "work_to_part_by_PET_MAD_J_per_m2": 1.22, "given_back_as_sides_relax_J_per_m2": {"film": 0.11, "ceramic": 0.22}, "contact_angle_degrees": 117, "metal_surface_energy_J_per_m2": 2.91, "ceramic_surface_energy_mean_of_both_faces_J_per_m2": 1.86, "first_layer_above_highest_ceramic_atom_angstrom": 1.61, "first_layer_to_nearest_ceramic_atom": {"Ni–O": {"least_angstrom": 1.86, "mean_angstrom": 2.45, "film_atoms": 20, "film_atoms_near_the_least": 10, "near_means_within_angstrom": 0.35}, "Ni–La": {"least_angstrom": 2.86, "mean_angstrom": 3.3, "film_atoms": 20, "film_atoms_near_the_least": 9, "near_means_within_angstrom": 0.35}, "Ni–Al": {"least_angstrom": 2.96, "mean_angstrom": 3.35, "film_atoms": 20, "film_atoms_near_the_least": 10, "near_means_within_angstrom": 0.35}}, "in_the_top_angstrom_of_a_cell_of_the_bare_face": "3 O and 2 La", "area_angstrom2": 121.3, "film_principal_strains": [0.0341, -0.0242], "angle_as_laid_between_film_shortest_in_plane_bond_and_face_shortest_repeat_degrees": 17.4, "k_mesh": [4, 2, 1], "electron_barrier_with_HSE06_edges_eV": 1.57, "ceramic_HSE06_gap_on_its_mesh_eV": 5.29, "barrier_range_over_the_middle_atoms_eV": 0.51, "barrier_definition": "The bulk's HSE06 conduction edge, lined up on the electrostatic potential at the slab's middle atoms, less the slab's r²SCAN+rVV10 Fermi level. The range is the span of those atoms' line-ups. That span is between single sites of a thin, relaxed slab, and isn't the mean's error. In 173 test designs the innermost atoms alone moved the mean by at most about 0.25 eV.", "bulk_HSE06_and_r2SCAN_edges_seconds_on_16_CPUs": 36, "crystals": ["LaAlO₃ is indexed in R-3c, with a = 5.353 Å, c = 13.077 Å, as DFT relaxed it. It started from the Crystallography Open Database's entry 1521190, which PET-MAD relaxed first."], "structure_relaxed_by_PET_MAD": {"cell_angstrom": [[-7.564, 0.0, 0.0], [0.041, -16.031, 0.0], [0.0, 0.0, 27.917]], "elements": ["O", "O", "O", "O", "O", "O", "O", "O", "O", "La", "La", "La", "La", "La", "La", "Al", "Al", "Al", "Al", "Al", "Al", "O", "O", "O", "O", "O", "O", "O", "O", "O", "O", "O", "O", "O", "O", "O", "O", "O", "O", "La", "La", "La", "La", "La", "La", "Al", "Al", "Al", "Al", "Al", "Al", "O", "O", "O", "O", "O", "O", "O", "O", "O", "O", "O", "O", "O", "O", "O", "O", "O", "O", "La", "La", "La", "La", "La", "La", "Al", "Al", "Al", "Al", "Al", "Al", "O", "O", "O", "O", "O", "O", "O", "O", "O", "O", "O", "O", "O", "O", "O", "O", "O", "O", "La", "La", "La", "La", "La", "La", "Al", "Al", "Al", "Al", "Al", "Al", "O", "O", "O", "O", "O", "O", "O", "O", "O", "Ni", "Ni", "Ni", "Ni", "Ni", "Ni", "Ni", "Ni", "Ni", "Ni", "Ni", "Ni", "Ni", "Ni", "Ni", "Ni", "Ni", "Ni", "Ni", "Ni", "Ni", "Ni", "Ni", "Ni", "Ni", "Ni", "Ni", "Ni", "Ni", "Ni", "Ni", "Ni", "Ni", "Ni", "Ni", "Ni", "Ni", "Ni", "Ni", "Ni", "Ni", "Ni", "Ni", "Ni", "Ni", "Ni", "Ni", "Ni", "Ni", "Ni", "Ni", "Ni", "Ni", "Ni", "Ni", "Ni", "Ni", "Ni", "Ni", "Ni", "Ni", "Ni", "Ni", "Ni", "Ni", "Ni", "Ni", "Ni", "Ni", "Ni", "Ni", "Ni", "Ni", "Ni", "Ni", "Ni", "Ni", "Ni", "Ni", "Ni"], "positions_angstrom": [[-3.779, -9.016, 5.5], [-3.793, -3.673, 5.5], [-3.766, -14.36, 5.5], [-7.526, -7.019, 5.5], [-7.539, -1.675, 5.5], [-7.512, -12.362, 5.5], [-1.878, -5.346, 6.412], [-1.891, -0.002, 6.412], [-1.864, -10.689, 6.412], [-1.871, -8.017, 6.418], [-1.884, -2.674, 6.418], [-1.857, -13.361, 6.418], [-5.652, -8.018, 6.457], [-5.666, -2.674, 6.457], [-5.639, -13.361, 6.457], [0.009, -10.907, 6.594], [-0.005, -5.563, 6.594], [-0.018, -0.22, 6.594], [-3.737, -10.471, 6.594], [-3.751, -5.128, 6.594], [-3.724, -15.815, 6.594], [-5.646, -10.688, 6.539], [-5.66, -5.345, 6.539], [-5.673, -0.001, 6.539], [-3.713, -6.776, 7.615], [-3.727, -1.433, 7.615], [-3.7, -12.12, 7.615], [-0.029, -9.258, 7.616], [-0.043, -3.914, 7.616], [-0.016, -14.601, 7.616], [-0.05, -6.543, 8.091], [-0.064, -1.2, 8.091], [-0.037, -11.887, 8.091], [-3.692, -9.49, 8.091], [-3.705, -4.147, 8.091], [-3.678, -14.834, 8.091], [-5.653, -8.016, 9.063], [-5.666, -2.672, 9.063], [-5.639, -13.36, 9.063], [-5.646, -10.688, 9.209], [-5.66, -5.345, 9.209], [-5.673, -0.001, 9.209], [-1.864, -10.688, 9.22], [-1.877, -5.345, 9.22], [-1.891, -0.001, 9.22], [-3.774, -8.01, 9.187], [-3.788, -2.667, 9.187], [-3.761, -13.354, 9.187], [-7.531, -8.022, 9.187], [-7.544, -2.679, 9.187], [-7.517, -13.366, 9.187], [-1.871, -8.016, 9.292], [-1.884, -2.672, 9.292], [-1.857, -13.359, 9.292], [-7.434, -9.426, 10.464], [-7.448, -4.082, 10.464], [-7.42, -14.769, 10.464], [-3.871, -6.605, 10.464], [-3.884, -1.261, 10.464], [-3.857, -11.948, 10.464], [-7.441, -6.754, 10.614], [-7.454, -1.411, 10.614], [-7.427, -12.098, 10.614], [-3.864, -9.277, 10.614], [-3.878, -3.933, 10.614], [-3.85, -14.62, 10.614], [-1.879, -5.352, 11.756], [-1.891, -0.002, 11.75], [-1.863, -10.682, 11.756], [-1.872, -8.015, 11.832], [-1.893, -2.682, 11.823], [-1.849, -13.35, 11.822], [-5.656, -8.014, 11.832], [-5.673, -2.685, 11.848], [-5.636, -13.343, 11.847], [-7.538, -10.687, 11.875], [-7.551, -5.335, 11.89], [-7.575, 0.002, 11.89], [-3.753, -10.697, 11.889], [-3.767, -5.345, 11.875], [-3.73, -16.035, 11.889], [-5.644, -10.737, 12.006], [-5.66, -5.298, 12.007], [-5.673, -0.003, 12.032], [-3.715, -6.806, 13.002], [-3.63, -1.434, 13.112], [-3.598, -12.179, 13.05], [-0.026, -9.227, 13.002], [-0.145, -3.855, 13.052], [-0.112, -14.601, 13.114], [-3.72, -9.486, 13.413], [-3.646, -4.103, 13.444], [-3.615, -14.8, 13.458], [-0.02, -6.551, 13.41], [-0.125, -1.237, 13.456], [-0.094, -11.934, 13.44], [-5.651, -8.019, 14.417], [-5.659, -2.656, 14.367], [-5.643, -13.381, 14.365], [-5.697, -10.668, 14.554], [-5.607, -5.366, 14.557], [-5.674, -0.001, 14.533], [-1.893, -10.665, 14.651], [-1.849, -5.37, 14.652], [-1.89, -0.0, 14.632], [-3.752, -7.924, 14.444], [-3.79, -2.581, 14.567], [-3.759, -13.258, 14.546], [0.012, -8.11, 14.449], [0.02, -2.776, 14.55], [0.051, -13.451, 14.568], [-1.871, -8.019, 14.52], [-1.916, -2.673, 14.945], [-1.826, -13.366, 14.943], [-7.535, -9.568, 15.526], [-7.434, -4.294, 15.556], [-7.356, -14.936, 15.726], [-3.771, -6.474, 15.532], [-3.942, -1.092, 15.723], [-3.871, -11.744, 15.556], [-7.524, -10.039, 17.283], [-5.239, -9.205, 17.35], [-3.0, -8.443, 17.308], [-8.297, -7.57, 17.309], [-6.813, -12.385, 17.259], [-4.516, -11.63, 17.279], [-2.255, -10.784, 17.408], [-6.051, -14.741, 17.221], [-3.788, -14.057, 17.268], [-9.112, -13.167, 17.02], [-7.473, -17.995, 17.264], [-5.211, -17.304, 17.224], [-2.991, -16.376, 17.245], [-8.27, -15.678, 17.246], [-6.743, -20.414, 17.279], [-4.448, -19.665, 17.259], [-2.147, -18.885, 17.02], [-6.06, -6.813, 17.351], [-3.736, -22.004, 17.282], [-9.005, -21.265, 17.407], [-9.043, -9.203, 18.991], [-6.786, -8.424, 18.986], [-4.515, -7.594, 18.985], [-2.259, -6.813, 18.992], [-8.286, -11.639, 18.957], [-6.018, -10.837, 18.971], [-3.771, -10.008, 19.006], [-7.581, -13.992, 18.942], [-5.284, -13.225, 18.955], [-2.973, -12.478, 18.959], [-9.026, -17.21, 18.921], [-6.736, -16.439, 18.948], [-4.526, -15.61, 18.949], [-2.236, -14.84, 18.92], [-8.29, -19.571, 18.96], [-5.979, -18.825, 18.955], [-3.682, -18.058, 18.942], [-7.49, -22.04, 19.006], [-5.243, -21.211, 18.972], [-2.976, -20.411, 18.957], [-7.537, -10.014, 20.683], [-5.27, -9.212, 20.683], [-3.003, -8.41, 20.683], [-8.3, -7.609, 20.683], [-6.774, -12.418, 20.683], [-4.508, -11.617, 20.683], [-2.24, -10.815, 20.683], [-6.012, -14.823, 20.683], [-3.745, -14.021, 20.683], [-9.042, -13.22, 20.683], [-7.517, -18.029, 20.683], [-5.25, -17.227, 20.683], [-2.982, -16.426, 20.683], [-8.279, -15.624, 20.683], [-6.754, -20.434, 20.683], [-4.487, -19.632, 20.683], [-2.22, -18.83, 20.683], [-6.032, -6.807, 20.683], [-3.725, -22.036, 20.683], [-9.021, -21.235, 20.683], [-9.052, -9.212, 22.417], [-6.785, -8.41, 22.417], [-4.518, -7.609, 22.417], [-2.251, -6.807, 22.417], [-8.289, -11.617, 22.417], [-6.022, -10.815, 22.417], [-3.755, -10.014, 22.417], [-7.527, -14.021, 22.417], [-5.26, -13.22, 22.417], [-2.993, -12.418, 22.417], [-9.032, -17.227, 22.417], [-6.764, -16.426, 22.417], [-4.497, -15.624, 22.417], [-2.23, -14.823, 22.417], [-8.269, -19.632, 22.417], [-6.002, -18.83, 22.417], [-3.735, -18.029, 22.417], [-7.506, -22.036, 22.417], [-5.239, -21.235, 22.417], [-2.972, -20.433, 22.417]]}, "structure_relaxed_by_DFT": {"cell_angstrom": [[-7.564, 0.0, 0.0], [0.041, -16.031, 0.0], [0.0, 0.0, 27.917]], "elements": ["O", "O", "O", "O", "O", "O", "O", "O", "O", "La", "La", "La", "La", "La", "La", "Al", "Al", "Al", "Al", "Al", "Al", "O", "O", "O", "O", "O", "O", "O", "O", "O", "O", "O", "O", "O", "O", "O", "O", "O", "O", "La", "La", "La", "La", "La", "La", "Al", "Al", "Al", "Al", "Al", "Al", "O", "O", "O", "O", "O", "O", "O", "O", "O", "O", "O", "O", "O", "O", "O", "O", "O", "O", "La", "La", "La", "La", "La", "La", "Al", "Al", "Al", "Al", "Al", "Al", "O", "O", "O", "O", "O", "O", "O", "O", "O", "O", "O", "O", "O", "O", "O", "O", "O", "O", "La", "La", "La", "La", "La", "La", "Al", "Al", "Al", "Al", "Al", "Al", "O", "O", "O", "O", "O", "O", "O", "O", "O", "Ni", "Ni", "Ni", "Ni", "Ni", "Ni", "Ni", "Ni", "Ni", "Ni", "Ni", "Ni", "Ni", "Ni", "Ni", "Ni", "Ni", "Ni", "Ni", "Ni", "Ni", "Ni", "Ni", "Ni", "Ni", "Ni", "Ni", "Ni", "Ni", "Ni", "Ni", "Ni", "Ni", "Ni", "Ni", "Ni", "Ni", "Ni", "Ni", "Ni", "Ni", "Ni", "Ni", "Ni", "Ni", "Ni", "Ni", "Ni", "Ni", "Ni", "Ni", "Ni", "Ni", "Ni", "Ni", "Ni", "Ni", "Ni", "Ni", "Ni", "Ni", "Ni", "Ni", "Ni", "Ni", "Ni", "Ni", "Ni", "Ni", "Ni", "Ni", "Ni", "Ni", "Ni", "Ni", "Ni", "Ni", "Ni", "Ni", "Ni"], "positions_angstrom": [[-3.779, -9.016, 5.5], [-3.793, -3.673, 5.5], [-3.766, -14.36, 5.5], [-7.526, -7.019, 5.5], [-7.539, -1.675, 5.5], [-7.512, -12.362, 5.5], [-1.878, -5.346, 6.412], [-1.891, -0.002, 6.412], [-1.864, -10.689, 6.412], [-1.871, -8.017, 6.418], [-1.884, -2.674, 6.418], [-1.857, -13.361, 6.418], [-5.652, -8.018, 6.457], [-5.666, -2.674, 6.457], [-5.639, -13.361, 6.457], [0.009, -10.907, 6.594], [-0.005, -5.563, 6.594], [-0.018, -0.22, 6.594], [-3.737, -10.471, 6.594], [-3.751, -5.128, 6.594], [-3.724, -15.815, 6.594], [-5.646, -10.688, 6.539], [-5.66, -5.345, 6.539], [-5.673, -0.001, 6.539], [-3.713, -6.776, 7.615], [-3.727, -1.433, 7.615], [-3.7, -12.12, 7.615], [-0.029, -9.258, 7.616], [-0.043, -3.914, 7.616], [-0.016, -14.601, 7.616], [-0.05, -6.543, 8.091], [-0.064, -1.2, 8.091], [-0.037, -11.887, 8.091], [-3.692, -9.49, 8.091], [-3.705, -4.147, 8.091], [-3.678, -14.834, 8.091], [-5.653, -8.016, 9.063], [-5.666, -2.672, 9.063], [-5.639, -13.36, 9.063], [-5.646, -10.688, 9.209], [-5.66, -5.345, 9.209], [-5.673, -0.001, 9.209], [-1.864, -10.688, 9.22], [-1.877, -5.345, 9.22], [-1.891, -0.001, 9.22], [-3.774, -8.01, 9.187], [-3.788, -2.667, 9.187], [-3.761, -13.354, 9.187], [-7.531, -8.022, 9.187], [-7.544, -2.679, 9.187], [-7.517, -13.366, 9.187], [-1.871, -8.016, 9.292], [-1.884, -2.672, 9.292], [-1.857, -13.359, 9.292], [-7.434, -9.426, 10.464], [-7.448, -4.082, 10.464], [-7.42, -14.769, 10.464], [-3.871, -6.605, 10.464], [-3.884, -1.261, 10.464], [-3.857, -11.948, 10.464], [-7.441, -6.754, 10.614], [-7.454, -1.411, 10.614], [-7.427, -12.098, 10.614], [-3.864, -9.277, 10.614], [-3.878, -3.933, 10.614], [-3.85, -14.62, 10.614], [-1.879, -5.35, 11.749], [-1.891, -0.0, 11.737], [-1.862, -10.68, 11.749], [-1.871, -8.016, 11.848], [-1.892, -2.679, 11.838], [-1.849, -13.351, 11.837], [-5.652, -8.016, 11.841], [-5.67, -2.683, 11.86], [-5.635, -13.348, 11.859], [-7.535, -10.687, 11.88], [-7.549, -5.336, 11.891], [-7.572, -0.0, 11.893], [-3.756, -10.695, 11.891], [-3.77, -5.343, 11.88], [-3.733, -16.03, 11.893], [-5.645, -10.732, 12.002], [-5.66, -5.298, 12.002], [-5.673, 0.0, 12.031], [-3.713, -6.81, 12.997], [-3.636, -1.438, 13.094], [-3.605, -12.178, 13.032], [-0.028, -9.22, 12.996], [-0.136, -3.852, 13.032], [-0.106, -14.592, 13.094], [-3.716, -9.483, 13.406], [-3.652, -4.103, 13.436], [-3.619, -14.798, 13.446], [-0.025, -6.547, 13.407], [-0.122, -1.232, 13.446], [-0.09, -11.927, 13.436], [-5.652, -8.015, 14.411], [-5.663, -2.659, 14.369], [-5.642, -13.371, 14.367], [-5.684, -10.667, 14.567], [-5.62, -5.363, 14.568], [-5.673, 0.001, 14.554], [-1.88, -10.659, 14.644], [-1.861, -5.372, 14.642], [-1.891, 0.0, 14.634], [-3.756, -7.912, 14.444], [-3.784, -2.559, 14.55], [-3.751, -13.235, 14.523], [0.015, -8.118, 14.443], [0.01, -2.796, 14.524], [0.042, -13.47, 14.549], [-1.87, -8.015, 14.517], [-1.904, -2.665, 14.897], [-1.837, -13.364, 14.897], [-7.524, -9.555, 15.532], [-7.456, -4.293, 15.55], [-7.374, -14.928, 15.715], [-3.779, -6.476, 15.534], [-3.93, -1.098, 15.715], [-3.849, -11.738, 15.55], [-7.53, -10.058, 17.327], [-5.234, -9.22, 17.408], [-2.994, -8.455, 17.359], [-8.306, -7.566, 17.361], [-6.799, -12.383, 17.359], [-4.513, -11.653, 17.323], [-2.254, -10.797, 17.481], [-6.028, -14.753, 17.282], [-3.76, -14.066, 17.369], [-9.092, -13.122, 17.06], [-7.499, -17.986, 17.369], [-5.233, -17.298, 17.283], [-2.974, -16.396, 17.312], [-8.287, -15.657, 17.312], [-6.746, -20.397, 17.322], [-4.461, -19.667, 17.359], [-2.167, -18.929, 17.059], [-6.067, -6.801, 17.409], [-3.73, -21.992, 17.326], [-9.005, -21.253, 17.479], [-9.043, -9.201, 19.052], [-6.782, -8.431, 19.033], [-4.518, -7.589, 19.033], [-2.258, -6.818, 19.051], [-8.294, -11.639, 19.028], [-6.017, -10.832, 19.045], [-3.774, -9.998, 19.057], [-7.567, -13.992, 19.007], [-5.278, -13.224, 19.031], [-2.977, -12.476, 19.026], [-9.033, -17.214, 19.003], [-6.738, -16.429, 19.016], [-4.522, -15.622, 19.016], [-2.228, -14.837, 19.003], [-8.283, -19.574, 19.026], [-5.982, -18.827, 19.031], [-3.693, -18.059, 19.007], [-7.486, -22.052, 19.057], [-5.242, -21.218, 19.045], [-2.965, -20.412, 19.028], [-7.536, -10.014, 20.777], [-5.269, -9.212, 20.777], [-3.002, -8.411, 20.777], [-8.298, -7.609, 20.777], [-6.774, -12.418, 20.777], [-4.506, -11.617, 20.777], [-2.239, -10.815, 20.777], [-6.011, -14.823, 20.777], [-3.744, -14.021, 20.777], [-9.041, -13.22, 20.777], [-7.516, -18.029, 20.777], [-5.249, -17.227, 20.777], [-2.982, -16.426, 20.777], [-8.278, -15.624, 20.777], [-6.753, -20.434, 20.777], [-4.486, -19.632, 20.777], [-2.219, -18.83, 20.777], [-6.032, -6.808, 20.777], [-3.724, -22.037, 20.777], [-9.02, -21.235, 20.777], [-9.051, -9.212, 22.51], [-6.784, -8.411, 22.51], [-4.517, -7.609, 22.51], [-2.25, -6.808, 22.51], [-8.288, -11.617, 22.51], [-6.021, -10.815, 22.51], [-3.754, -10.014, 22.51], [-7.526, -14.021, 22.51], [-5.259, -13.22, 22.51], [-2.992, -12.418, 22.51], [-9.03, -17.227, 22.51], [-6.763, -16.426, 22.51], [-4.496, -15.624, 22.51], [-2.229, -14.823, 22.51], [-8.268, -19.632, 22.51], [-6.001, -18.83, 22.51], [-3.734, -18.029, 22.51], [-7.506, -22.037, 22.51], [-5.238, -21.235, 22.51], [-2.971, -20.434, 22.51]]}, "run_times": ["search of a film's placings with PET-MAD (200 atoms): 189 s on 16 vCPUs (Intel Xeon).", "r²SCAN+rVV10 relaxation of a slab (200 atoms): 1,527 s on 60 vCPUs (AMD EPYC).", "r²SCAN+rVV10 relaxation of a slab, 4 runs (80 to 120 atoms): 65 to 2,219 s each on 16 vCPUs (AMD EPYC, Intel Xeon).", "r²SCAN+rVV10 levels of a slab (200 atoms): 463 s on 60 vCPUs (AMD EPYC)."]}